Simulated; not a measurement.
{"formula": "Pb3GeO5", "space_group": "P2_1", "property": "point defect", "of": {"defect": "C on O's site", "site": ["O", "2a", 0.2, 0.5434, 0.4029]}, "method": {"name": "HSE06 supercell at one k-point, with the atoms held where r²SCAN left them after a search in PBEsol, and corrected for its size", "program": "VASP 6.6.1, with our DFT code for the band gap and the permittivities, and pydefect 0.10.1 for the correction"}, "notes": ["In such a compound of Pb, HSE06's gap may be too wide as well as too narrow, and the levels' depths err with it.", "The remaining notes are on the crystal's structure and ground state.", "The gap in r²SCAN is typically 20 to 30% too narrow, by our tests.", "With spin–orbit coupling a gap in r²SCAN is usually too narrow, so it needn't be nearer the real one than the gap without."], "caution": "Some of these results are doubtful; see the notes after them.", "values": {"host_band_gap_eV": 3.31, "stable_charges": null, "transition_levels": [{"charges": "+4/+2", "above_valence_band_eV": 0.57, "below_conduction_band_eV": 2.73}, {"charges": "+2/+1", "above_valence_band_eV": 1.68, "below_conduction_band_eV": 1.62}, {"charges": "+1/-1", "above_valence_band_eV": null, "below_conduction_band_eV": null}, {"charges": "-1/-2", "above_valence_band_eV": 2.08, "below_conduction_band_eV": 1.22}]}, "structure": {"cell": {"a": 5.314, "b": 10.552, "c": 5.543, "beta": 93.17}, "sites": [["Pb", "2a", 0.0058, 0, 0.019], ["Pb", "2a", 0.0146, 0.7332, 0.4953], ["Pb", "2a", 0.476, 0.2487, 0.0526], ["Ge", "2a", 0.4758, 0.0082, 0.5536], ["O", "2a", 0.1248, 0.6936, 0.8933], ["O", "2a", 0.2, 0.5434, 0.4029], ["O", "2a", 0.3332, 0.0691, 0.8109], ["O", "2a", 0.3296, 0.0904, 0.3058], ["O", "2a", 0.4265, 0.8446, 0.5323]], "relaxed_in": "r²SCAN", "starting_structure": "a measured one from the Crystallography Open Database"}, "ground_state": {"method": "r²SCAN", "program": "our DFT code", "energy_above_hull_meV_per_atom": 0, "magnetic_order": "none"}, "notes_on_the_results": {"notes": ["Charges from +4 to −2 were calculated, in a supercell of 72 atoms whose images lie 11.1 Å apart. There, at one mean-value k-point, away from Γ, VASP relaxed 25 defect structures with PBEsol, and then, with r²SCAN, the best at each charge that the defect held. A relaxation stops, often at its first step in the second functional, once it is predicted to gain under 4 meV more in the first or 8 meV in the second, and that gain is counted. One that runs out of steps may have up to 50 meV left. The size correction (after Kumagai and Oba) uses a static permittivity of 12 to 28 by axis. Of three sites it is on the one that is lowest at a charge of −2, by 0.11 and 0.55 eV in PBEsol. Its other charges were started only there, and on another site its levels may differ. Of the five sites that O has, only three were calculated.", "VASP then ran HSE06 on seven of the defect's structures and on the perfect cell, with the atoms held. Those are the states that were stable in r²SCAN or might become so, and the hybrid hasn't tested any other charge. The valence-band top is the perfect cell's highest level, moved by r²SCAN's step from its k-point to the true top, and the gap of 3.3 eV is HSE06's by our DFT code. These values leave out spin–orbit coupling, which narrows the ground state's gap by 0.17 eV.", "The study in r²SCAN has these doubts. The closed shell at a charge of 0 came out unstable beside a stable open one, from whose structure it wasn't started. So a lower form or spin of it may have been missed, and its energy and levels aren't settled. That charge may be the lowest in mid-gap, so the energy there isn't settled. The hybrid ran only on its structures, so a level beside a charge of 0 isn't settled here either.", "As the Fermi level rises through the gap, the defect's charge seems to go from +4 to +2, then +1, then −1, then −2. (+4/+2) lies 0.57 eV above the valence-band top and 2.73 eV below the conduction-band bottom. It takes more than one electron at once (negative U), and there the charge +3 lies 0.10 eV higher. (+2/+1) lies 1.68 eV above the valence-band top and 1.62 eV below the conduction-band bottom. (+1/−1) isn't settled, and came out 1.77 eV above the valence-band top and 1.53 eV below the conduction-band bottom. It takes more than one electron at once (negative U), and there the charge 0 lies 0.79 eV higher. (−1/−2) lies 2.08 eV above the valence-band top and 1.22 eV below the conduction-band bottom.", "Counting from the valence-band top, the study from r²SCAN's energies, in the same gap, has (+4/+2) at 0.55 eV; (+2/−1) at 1.67 eV; (−1/−2) at 2.12 eV. Not all of that study's levels are settled.", "At a charge of −2, it has 1 Ge at 1.89 Å and 2 Pb at 2.32 to 2.38 Å, where O had 1 Ge at 1.77 Å and 2 Pb at 2.30 to 2.57 Å, and lies 0.4 Å off the site. At a charge of −1, with one unpaired electron and 72% of the atoms' spin on one C, it has 1 Ge at 1.91 Å and 2 Pb at 2.33 to 2.41 Å, where O had 1 Ge at 1.77 Å and 2 Pb at 2.30 to 2.57 Å. At a charge of +1, with one unpaired electron and 64% of the atoms' spin on one C, one O and one Ge, it has 1 O at 1.19 Å, where O had 1 Ge at 1.77 Å and 1 Pb at 2.30 Å (of which 1 Pb is now 2.54 Å away and 1 Ge is now 2.16 Å away), and lies 0.7 Å off the site, and one Ge atom has moved 1.4 Å off its site. At a charge of +2, it has 1 O at 1.16 Å, where O had 1 Ge at 1.77 Å and 1 Pb at 2.30 Å (of which 1 Pb is now 2.61 Å away and 1 Ge is now 2.28 Å away), and lies 0.6 Å off the site, and one Ge atom has moved 1.4 Å off its site. At a charge of +4, it has 1 O at 1.14 Å, where O had 1 Ge at 1.77 Å and 1 Pb at 2.30 Å (of which 1 Pb is now 2.91 Å away and 1 Ge is now 2.64 Å away), and lies 0.6 Å off the site, and one Ge atom has moved 2.0 Å off its site.", "At a charge of +4 at least one starting structure didn't settle, or rearranged the whole cell, and is left out.", "No charge more positive than +4 was calculated, though it may reach one, so a level may be missing. Only the nearest neighbours are listed, so longer bonds may be left out.", "The remaining notes are on the crystal's structure and ground state.", "Learned potentials relaxed some other structures of this formula and put them higher, and DFT didn't calculate them, so one may still be lower."], "on_the_method": {"known_error": "Only two deep acceptors' levels were checked, which were 0.06 and 0.13 eV deeper than measured."}}, "run_times": {"this_property": ["Our DFT code, r²SCAN single point (18 atoms, 36 k-points): 20 s on 4 vCPUs (Intel Xeon 6975P-C).", "Our DFT code, HSE06 single point with band energies (18 atoms, 45 k-points, bands at 2 k-points): 2.7 min on 16 vCPUs (AMD EPYC).", "Our DFT code, r²SCAN single point with band energies (18 atoms, 64 k-points, bands at 4 k-points): 16 s on 4 vCPUs (AMD EPYC).", "Our DFT code, r²SCAN DFPT Γ-point phonons, permittivity and Born charges with their ground state (18 atoms, 48 k-points, further k-points of its own for the field's response): 83 s on 16 vCPUs (AMD EPYC).", "pydefect, finite-size charge corrections, 34 runs: 2 to 3 s each on 4 vCPUs, summing to 72 s.", "Its runs, timed or not, include those on the perfect crystal, and the semilocal search for the defect's structures."]}}